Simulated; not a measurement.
{"film": "amorphous Ga–Zn oxide (Ga:Zn = 1:1)", "defect": "one H in an oxygen vacancy", "method": "Plane-wave PAW DFT in VASP 6.6.1, with the potentials In_d, Ga_d_GW, Zn, O and H, at 450 eV, in a periodic amorphous cell of about 72 metal atoms, made self-consistent at the one k-point (¼, ¼, ¼). Each run begins with a rough one in PBEsol, which in a charged cell gives a BRMIX warning, as it starts from neutral atoms. Every run is a single point at a structure that r²SCAN relaxed in our DFT code, in a cell that a learned potential had quenched. A defect's structure is a minimum from a search about one site. It needn't be the lowest there, nor its charge the stable one. The cell has one defect for about 100 O, and a uniform background cancels any charge. Its O are matched to the perfect film's by the least movement, which also names any vacant site, and a distance from the defect is from the nearest of that site and its H. r²SCAN and LAK are meta-GGAs, and HSE06 is a screened hybrid. A quadrupole coupling, as NMR sees it, is C_Q = eQV_zz/h, where V_zz is the largest principal value in size of the electric field gradient at the nucleus, with the atoms at rest and no spin. η is that tensor's asymmetry, from 0 to 1, and near 1 the sign of C_Q means little. Q is 2.85783 for ²H, −25.58 for ¹⁷O, 772 for ¹¹⁵In, 107 for ⁷¹Ga and 122 for ⁶⁷Zn, in mb (Pyykkö, Mol. Phys. 116, 1328, 2018), the last good to 8%. The cores are frozen, so their polarisation is left out. The atoms described are any H, any hydroxyl's O, the nearest metal to any H on metal and, where electrons are trapped, the nearby metal or pair of metals whose spheres gain most s electrons in r²SCAN. Beside an H, those must also match the metals that hold the electrons in our DFT code. If that leaves no O or no metal, the most changed one is added, which is that within 4 Å whose 1s level the defect moves most, up or down. In, Ga and Zn count as bonded to O within 2.65, 2.35 and 2.5 Å, and to H within 2.45, 2.2 and 2.25, and H to O within 1.3.", "film's_making": "The film is modelled by 8 cubic, periodic and stoichiometric cells of 162 atoms, with no surface and no hydrogen of their own. A learned potential cooled each from a melt, at 10 K/ps from 1,900 to 700 K, at no pressure. r²SCAN relaxed the cells to zero pressure, though a cube keeps a shear stress of about 1 GPa, and aged them: it put a vacancy (neutral, and +2) or a proton at each O, or a hydride beside each metal atom, relaxed, undid that and relaxed again, and kept any form that was over 0.04 eV lower with no O–O or metal–metal bond. A wider search can still find lower ones. A sputtered or ALD film isn't made so, and its structure may differ.", "known_errors": "Against PySCF's r²SCAN with all electrons in 11 small molecules, the gradients at In, Ga and Zn were on average 10 to 12% too small with the usual potentials, and 2 to 4% with semicore ones, which free the next s and p shells. With either they were about 4% too small at O, and 3% too large at H. In four cells of amorphous InGaZnO₄, semicore potentials raised In's by 10%, Ga's by 9% and Zn's by 4%. No value here is corrected for that. In five defects' cells with the usual potentials, a cutoff of 600 eV or four k-points moved an element's in r²SCAN by under 1% on average. No larger cell was tried, and no second code has repeated a film.", "lab_check": "Against seven measured couplings of Zn, Ga and O in crystalline oxides and hydroxides, r²SCAN's median miss was 20%, which misses our bar of 15%, LAK's 20% and HSE06's 18%. r²SCAN's were 20 to 26% too small at three Ga, 43% at the one Zn, and up to 17% too large at three O. With semicore potentials, which we tried afterwards, its median miss was 18%. We found none at In or H, or in a film.", "series": "Quadrupole couplings: single H atoms in oxygen vacancies in amorphous Ga–Zn oxide (Ga:Zn = 1:1)", "cell": {"name": "cell 7, site 82", "atoms_with_no_defect": "Ga36 Zn36 O90", "side_Å": 12.69, "film's_density_g/cm³": 5.17}, "charge": "−1", "hydrogen_is": "H on metal", "metals_about_the_vacant_site_in_the_perfect_film": "GaZn2", "atoms_within_4_Å_of_the_defect_or_described_below,_by_their_numbers_in_this_cell,_xyz_in_Å": "the vacant site: -2.25 0.21 -0.99; H 161: 0.00 0.00 0.00; Ga 2: -3.08 0.09 0.36; Zn 52: -0.62 1.49 -0.26; Zn 47: -3.52 0.67 -2.07; Zn 62: 1.53 -0.62 0.61; O 150: -2.32 1.80 1.04; O 88: 0.60 -0.58 2.47; O 83: 0.32 0.80 -2.46; O 91: 0.47 -2.48 -0.92; Ga 33: -1.08 0.49 -3.58; O 146: 0.60 2.72 0.68; O 104: -2.59 1.49 -3.56; O 121: -1.39 -1.36 -3.29; O 131: -4.69 -0.95 0.38; O 147: -1.48 3.19 -0.99; Ga 29: -1.02 -1.43 2.60; O 72: 2.75 -0.89 -1.23; O 117: -2.51 -0.54 2.07; O 133: 2.97 0.83 0.83; O 97: -2.59 -2.97 -1.22; Ga 15: -0.97 -2.65 -2.06; Ga 31: -3.07 3.25 0.10; Zn 57: -4.98 -1.69 -1.34; O 76: -4.64 -0.83 -3.14; Zn 46: 1.86 -0.42 -2.92; Ga 0: 2.40 2.53 0.47; O 78: -0.79 -2.99 1.72; O 151: 2.34 -2.57 0.81; O 74: -5.24 1.66 -2.40; O 144: -4.88 2.39 0.54; Ga 34: 0.76 -3.59 0.80; Ga 10: 0.74 0.66 3.80; Ga 19: 2.37 -2.79 -1.41", "about_this_form": ["Its H is bonded as at charge +1, and metals nearby trap the two further electrons. Except in Ga-rich films with no In, such forms nearly always lie over their site's form at +1 in HSE06, even with the Fermi level at the conduction edge."], "nuclei": [{"nucleus": "²H of atom 161", "is": "an H on metal", "neighbours_(and_how_many_O_each_metal_has)": "Zn at 1.63 Å (4 O), Zn at 1.77 Å (4 O); nearest O at 2.60 and 2.61 Å", "C_Q_MHz": {"r²SCAN": 0.07, "LAK": 0.071, "HSE06": 0.072}, "η": {"r²SCAN": 0.23, "LAK": 0.23, "HSE06": 0.24}}, {"nucleus": "¹⁷O of atom 88", "is": "the most changed O within 4 Å", "neighbours_(and_how_many_O_each_metal_has)": "Ga at 1.82 Å (4 O), Ga at 1.84 Å (4 O), Zn at 2.08 Å (4 O)", "from_the_defect_Å": 2.6, "in_the_perfect_film": "Ga at 1.85 Å (4 O), Ga at 1.85 Å (4 O), Zn at 1.98 Å (4 O)", "moved_from_there_Å": 0.19, "in_the_perfect_film_in_r²SCAN": {"C_Q_MHz": 5.68, "η": 0.18}, "C_Q_MHz": {"r²SCAN": 5.68, "LAK": 5.32, "HSE06": 5.88}, "η": {"r²SCAN": 0.14, "LAK": 0.15, "HSE06": 0.15}}, {"nucleus": "⁶⁷Zn of atom 52", "is": "the nearest metal to an H on metal", "neighbours": "O at 1.97, 2.05, 2.17 and 2.49 Å; H at 1.63 Å; nearest metal Ga at 2.90 Å", "from_the_defect_Å": 1.63, "in_the_perfect_film": "O at 1.99, 1.99, 2.01, 2.12 and 2.47 Å; nearest metal Zn at 2.96 Å", "moved_from_there_Å": 0.44, "in_the_perfect_film_in_r²SCAN": {"C_Q_MHz": -20.6, "η": 0.79}, "C_Q_MHz": {"r²SCAN": -25.7, "LAK": -26.3, "HSE06": -26.8}, "η": {"r²SCAN": 0.64, "LAK": 0.63, "HSE06": 0.63}}, {"nucleus": "⁷¹Ga of atom 2", "is": "a metal with a share of the trapped electrons", "neighbours": "O at 1.91, 1.92 and 1.99 Å; nearest metal Zn at 2.53 Å", "from_the_defect_Å": 1.58, "in_the_perfect_film": "O at 1.83, 1.84, 1.86 and 1.89 Å; nearest metal Zn at 2.87 Å", "moved_from_there_Å": 0.32, "s_electrons_gained_in_r²SCAN": 0.1, "in_the_perfect_film_in_r²SCAN": {"C_Q_MHz": 31.3, "η": 0.3}, "C_Q_MHz": {"r²SCAN": 38.6, "LAK": 39.2, "HSE06": 39.8}, "η": {"r²SCAN": 0.47, "LAK": 0.51, "HSE06": 0.49}}, {"nucleus": "⁶⁷Zn of atom 47", "is": "a metal with a share of the trapped electrons", "neighbours": "O at 1.94, 2.01 and 2.16 Å; nearest metal Ga at 2.53 Å", "from_the_defect_Å": 1.73, "in_the_perfect_film": "O at 1.91, 1.94, 1.94 and 2.04 Å; nearest metal Ga at 2.84 Å", "moved_from_there_Å": 0.27, "s_electrons_gained_in_r²SCAN": 0.08, "in_the_perfect_film_in_r²SCAN": {"C_Q_MHz": 20.5, "η": 0.43}, "C_Q_MHz": {"r²SCAN": 23.1, "LAK": 23.8, "HSE06": 24.0}, "η": {"r²SCAN": 0.89, "LAK": 0.92, "HSE06": 0.93}}], "other_atoms_within_4_Å": {"columns": "the atom (and its neighbours), its distance from the defect in Å, C_Q in MHz in the perfect film in r²SCAN, the same here in r²SCAN, LAK and HSE06, and η here in r²SCAN", "rows": ["Zn 62 (4 O and 1 H, was 4 O) 1.77 36.1 7.2 7.3 7.3 0.89", "O 150 (Ga2Zn2) 2.57 3.56 2.02 1.90 2.07 0.43", "O 83 (GaZn3) 2.61 3.03 3.30 3.21 3.34 0.88", "O 91 (Ga3) 2.69 -4.01 4.71 4.53 4.78 0.85", "Ga 33 (4 O) 2.86 21.8 22.1 22.2 23.1 0.90", "O 146 (GaZn3) 2.86 2.64 -1.93 -1.84 -2.05 0.73", "O 104 (GaZn2) 2.89 -5.12 5.19 4.82 5.39 0.93", "O 121 (Ga2Zn) 2.92 4.22 4.30 4.03 4.45 0.90", "O 131 (Ga2Zn) 3.03 5.90 5.25 4.84 5.44 0.47", "O 147 (GaZn3) 3.08 -2.56 1.90 1.84 1.95 0.89", "Ga 29 (4 O) 3.14 15.8 19.5 19.5 20.3 0.45", "O 72 (Ga2Zn2) 3.14 2.85 2.97 2.85 3.08 0.95", "O 117 (Ga2Zn) 3.16 4.50 4.88 4.62 5.01 0.83", "O 133 (Ga2Zn2, was GaZn2) 3.19 -3.42 -3.03 -2.87 -3.16 0.72", "O 97 (Ga2Zn) 3.21 -3.49 -3.38 -3.23 -3.51 0.82", "Ga 15 (4 O) 3.32 13.2 -13.2 -13.2 -13.6 0.73", "Ga 31 (5 O) 3.33 -11.8 -13.9 -14.1 -14.3 0.78", "Zn 57 (4 O) 3.34 21.1 21.0 21.4 21.7 0.76", "O 76 (Ga2Zn2) 3.38 -4.09 -4.34 -4.17 -4.50 0.53", "Zn 46 (4 O) 3.49 25.7 23.5 23.9 23.9 0.76", "Ga 0 (4 O) 3.52 14.5 13.6 13.8 14.2 0.41", "O 78 (Ga2Zn) 3.54 4.27 3.98 3.69 4.15 0.32", "O 151 (Ga2Zn2) 3.57 -3.34 -3.18 -3.05 -3.28 0.29", "O 74 (Ga2Zn) 3.61 4.09 -3.84 -3.59 -4.04 0.83", "O 144 (Ga2Zn) 3.74 4.47 4.49 4.27 4.62 0.38", "Ga 34 (5 O) 3.75 -18.4 -19.8 -20.0 -20.7 0.77", "Ga 10 (4 O) 3.92 -8.0 -10.7 -10.6 -11.2 0.46", "Ga 19 (6 O) 3.93 13.6 14.3 14.5 14.7 0.76"]}, "run_times": ["r²SCAN ground state, with core levels and field gradients, in VASP, 2 runs (162 atoms): 421 to 645 s each on 16 vCPUs (AMD EPYC, Intel Xeon).", "LAK ground state, with core levels and field gradients, in VASP (162 atoms): 612 s on 16 vCPUs (AMD EPYC).", "HSE06 ground state, with core levels and field gradients, in VASP (162 atoms): 3,301 s on 16 vCPUs (AMD EPYC)."]}